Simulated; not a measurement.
{"formula": "Ca3Mg4Pt4", "space_group": "Immm", "property": "orbital make-up of the electronic states", "method": {"name": "r²SCAN, with Löwdin's projections of the states", "program": "our DFT code", "known_error": "In our tests on 61 crystals, our DFT code and VASP agreed within 0.05 eV on a centre and 1 point on a share nine times in ten, but another choice of orbitals often changes a share by 10 to 60% of itself, and typically moves a centre by 0.1 eV, or by 0.3 for an early metal's d and 0.7 for a metal's p."}, "notes": ["Our DFT code projects the states on free atoms' orbitals, made orthogonal by Löwdin's method, and our own script averages over energy, so counts and shares are approximate.", "A shell's centre is the mean energy of the middle 80% of its filled states, over all its element's atoms, and its marks are the means around their 10% and 90% points. Its count includes its share of the bonds, so a formally empty shell has one too.", "Energies are from the Fermi level, and states are counted down to −12 eV. A shell may have gaps between its marks, so its centre is a mean and needn't be a level. Weight in a distant band can pull a mark far out, and the centre too.", "Densities of states are of both spins, and are converged to about 5%, except beside narrow peaks and in dips. Those at the Fermi level are averaged over about 0.1 eV, so beside a steep edge they take in its tail.", "The empty d shell of Ca is projected on for the shares, and not for the counts.", "The d shell of Ca is wide enough to take in part of the neighbours' states, so its weight at the Fermi level can be too high.", "These states are calculated without spin–orbit coupling, which would split Pt 5d."], "caution": "Some of these results are doubtful; see the notes after them.", "structure": {"cell": {"a": 4.213, "b": 7.729, "c": 14.264}, "sites": [["Ca", "2a", 0, 0, 0], ["Ca", "4j", 0.5, 0, 0.383], ["Mg", "8l", 0, 0.3055, 0.3269], ["Pt", "4h", 0, 0.178, 0.5], ["Pt", "4i", 0, 0, 0.2257]], "relaxed_in": "r²SCAN", "starting_structure": "a calculated one from the Alexandria database"}, "values": {"filled_shells": {"Pt 5d": {"electrons_per_atom": 9.5, "centre_eV": -3.09, "lower_mark_eV": -3.9, "upper_mark_eV": -2.0}}, "states_at_the_fermi_level_per_eV_per_atom": 0.34, "mean_states_per_eV_per_atom_in_ranges_from_the_fermi_level": {"−1.5 to 0 eV": 0.31, "−0.3 to 0 eV": 0.27, "0 to 0.3 eV": 0.39, "0 to 1.5 eV": 0.46}, "shares_at_the_fermi_level_percent": {"Ca 3d": 19, "Pt 5d": 13, "the rest": 68}, "states_at_the_fermi_level_per_eV_per_atom_of_its_element": {"Ca 3d": 0.24, "Pt 5d": 0.12}}, "ground_state": {"method": "r²SCAN", "program": "our DFT code", "energy_above_hull_meV_per_atom": 45, "magnetic_order": "none"}, "notes_on_the_results": {"notes": ["Within 1.5 eV of the Fermi level the density of states, per eV and atom and averaged over about 0.1 eV, is highest (0.71) at the upper end of that range. Within 1.5 eV of the Fermi level it is lowest (0.22) at −0.85 eV.", "The rest of the states lies in shells that aren't named, such as most elements' outer s, or in no orbital, as between the atoms. At the Fermi level it is so large that the named shells are a poor description. Most metals' empty p shells aren't projected on, so their neighbours' counts and shares take in part of that weight."]}, "run_times": {"this_property": ["Our DFT code, r²SCAN single point with density of states, 2 runs (11 atoms, 9×9×9 k-mesh, 16×16×16 k-mesh for the density of states): 59 to 71 s each on 16 vCPUs (AMD EPYC).", "Of these, the runs added for the analysis of the shells (methods run: r²SCAN) used 16 vCPU-minutes.", "Of these, the runs added for the analysis of the Fermi level (methods run: r²SCAN) used 19 vCPU-minutes.", "A calculation may also rest on runs that weren't added for it."]}}